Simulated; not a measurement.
{"formula": "CdBeO2", "space_group": "Pna2_1", "property": "Pockels effect", "method": {"name": "r²SCAN perturbation theory for χ⁽²⁾, the Raman tensors, the Born charges and the vibrations at Γ, in a clamped cell at 0 K and at low optical frequency", "program": "The DFT code, with our own scripts for combining those by Veithen, Gonze and Ghosez's formula", "known_error": "In our tests on ten bulk crystals with gaps over 1.5 eV in r²SCAN, a main entry was typically 16% from the measured one and 0.6 to 1.3 times it, but three or four times off against films of AlN and GaN, and other entries were rougher."}, "notes": ["r is in Voigt's notation, with x, y and z along a, b and c. Symmetry gives the entries that aren't listed, and all change sign in the inverted crystal.", "Each largest value is over all polarisations of the light and directions of the field. The field's sense, which isn't given, is the one that makes r positive, and its parts' signs follow that.", "A field E changes the refractive index n by −n³rE/2.", "The remaining notes are on the crystal's structure and ground state.", "The gap of an oxide of Zn, Cd, In or tetravalent Sn in r²SCAN is often half the real one."], "structure": {"cell": {"a": 5.225, "b": 6.414, "c": 5.013}, "sites": [["Cd", "4a", 0.0908, 0.1221, 0], ["Be", "4a", 0.0632, 0.6252, 0.0069], ["O", "4a", 0.0272, 0.5759, 0.3282], ["O", "4a", 0.1252, 0.1712, 0.4382]], "relaxed_in": "r²SCAN", "starting_structure": "a calculated one from the Alexandria database"}, "values": {"largest_r_pm_per_V": 2.18, "largest_n3r_pm_per_V": 19.0, "largest_n3r_over_the_permittivity_along_the_field_pm_per_V": 1.74, "of_the_largest_r": {"light_polarised": "along c", "field": "along c", "electrons_part_pm_per_V": 1.11, "ions_part_pm_per_V": 1.06, "clamped_permittivity_along_the_field": 10.9, "vibrations_that_give_most": [{"frequency_cm-1": 233, "part_pm_per_V": 0.66, "kinetic_energy": "60% on O, 25% on Cd and 15% on Be"}, {"frequency_cm-1": 548, "part_pm_per_V": 0.29, "kinetic_energy": "80% on O and 20% on Be"}, {"frequency_cm-1": 715, "part_pm_per_V": 0.25, "kinetic_energy": "64% on Be and 36% on O"}]}, "r_pm_per_V": {"r33": 2.18, "r13": -2.09, "r51": -1.88, "r23": -0.96, "r42": -0.72}, "electrons_parts_pm_per_V": {"r33": 1.11, "r13": -1.21, "r51": -1.14, "r23": -0.03, "r42": -0.03}, "ions_parts_pm_per_V": {"r33": 1.06, "r13": -0.88, "r51": -0.74, "r23": -0.93, "r42": -0.68}, "refractive_indices_for_light_polarised": {"along a": 2.0, "along b": 2.053, "along c": 2.058}}, "ground_state": {"method": "r²SCAN", "program": "dft", "energy_above_hull_meV_per_atom": 90, "magnetic_order": "none"}, "notes_on_the_results": {"notes": ["The electrons' response keeps r²SCAN's own gap, which is about 2.0 eV on its k-mesh, though a mesh can miss the band edges. The cell is clamped, as above its acoustic resonances, so the part that a piezoelectric strain adds is left out.", "The product n³r is largest for about the same light and field as r.", "The ratio of n³r to the clamped permittivity along the field is largest for about the same light and field as r."]}, "run_times": {"this_property": ["r²SCAN DFPT Raman tensors and χ⁽²⁾ with their ground state (16 atoms, 100 k-points, 180-point k-mesh for the density and further k-points of its own for the field's response): 4.5 min on 16 vCPUs (Intel Xeon).", "r²SCAN DFPT Γ-point phonons, permittivity and Born charges with their ground state (16 atoms, 96 k-points, further k-points of its own for the field's response): 75 s on 16 vCPUs (Intel Xeon).", "Together these used 93 vCPU-minutes."]}}